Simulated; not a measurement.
{"formula": "C10H6Cl6HgN2", "space_group": "P-4b2", "property": "band gap", "method": {"name": "HSE06, without phonons or spin–orbit coupling, but for the values that name the coupling", "program": "dft"}, "notes": ["The change that spin–orbit coupling makes to the gap is from HSE06 made self-consistent with it."], "values": {"band_gap_eV": 4.14, "gap_type": "indirect", "valence_top_at": "X", "conduction_bottom_at": "Z", "least_direct_gap_eV": 4.37, "least_direct_gap_at": "Z", "band_gap_with_spin_orbit_eV": 4.1, "least_direct_gap_with_spin_orbit_eV": 4.32}, "structure": {"cell": {"a": 13.996, "c": 3.772}, "sites": [["Hg", "2c", 0, 0.5, 0], ["C", "4g", 0.2403, 0.7403, 0], ["C", "8i", 0.0983, 0.292, 0.1089], ["C", "8i", 0.1673, 0.2208, 0.1125], ["N", "4g", 0.38, 0.88, 0], ["H", "4g", 0.1857, 0.6857, 0], ["H", "8i", 0.0256, 0.2792, 0.1963], ["Cl", "4h", 0.0962, 0.5962, 0.5], ["Cl", "8i", 0.1079, 0.8631, 0.7416]], "relaxed_in": "r²SCAN+rVV10", "starting_structure": "a measured one from the Crystallography Open Database"}, "ground_state": {"method": "r²SCAN+rVV10", "program": "dft", "energy_above_hull_meV_per_atom": 241, "band_gap_eV": 3.19, "band_gap_with_spin_orbit_eV": 3.14, "magnetic_order": "none"}, "notes_on_the_results": {"on_the_method": {"known_error": "In our tests on ten ionic halides to which it gave 4 to 6 eV, HSE06 was 1.1 to 2.6 eV narrower than the measured band gap."}}, "run_times": {"this_property": ["HSE06 single point with band energies (50 atoms, 10 k-points, bands at 4 k-points): 40 s on 32 vCPUs (AMD EPYC).", "HSE06 single point with band energies (50 atoms, 6 k-points, bands at 3 k-points): 47 s on 16 vCPUs (AMD EPYC).", "HSE06+SOC single point with band energies (50 atoms, 6 k-points, bands at 3 k-points): 3.1 min on 32 vCPUs (AMD EPYC).", "Together these used 2.2 vCPU-hours."]}}